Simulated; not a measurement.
{"formula": "Dy2CdGe2", "space_group": "P4/mbm", "property": "plasma frequency and Fermi velocity", "method": {"name": "r²SCAN", "program": "Our DFT code and BoltzTraP2 26.3.1", "known_error": "In our tests on 28 metals, its plasma frequencies missed the measured ones by 13% in the median and were mostly too high, most of all in the magnets Fe and FeSn, at 1.7 and 2.6 times the measured."}, "notes": ["BoltzTraP2 interpolated the bands from 110 irreducible k-points. The sums over the Fermi surface are at 300 K, without spin–orbit coupling. The plasma frequency is Drude's, unscreened. All electrons are taken to have one mean free path λ, which isn't calculated. Correlations that make electrons heavier are left out.", "The remaining notes are on the crystal's structure and ground state.", "Dy is calculated as trivalent, with its 4f electrons held in the core, so their moment and levels are left out. Its PAW file is pslibrary's, regenerated with an added f projector that was set by agreement with VASP."], "values": {"plasma_frequency_eV": 2.94, "rms_fermi_velocity_1e5_m_per_s": 5.08, "resistivity_times_mean_free_path_1e-16_ohm_m2": 30.6, "lowest_plasma_frequency_eV": 2.62, "highest_plasma_frequency_eV": 3.48, "resistivity_times_mean_free_path_along_best_axis_1e-16_ohm_m2": 20.2, "resistivity_times_mean_free_path_along_worst_axis_1e-16_ohm_m2": 41.0}, "structure": {"cell": {"a": 7.285, "c": 4.167}, "sites": [["Dy", "4g", 0.1789, 0.6789, 0], ["Cd", "2b", 0, 0, 0.5], ["Ge", "4h", 0.3792, 0.8792, 0.5]], "relaxed_in": "r²SCAN", "starting_structure": "a calculated one from the Materials Project"}, "ground_state": {"method": "r²SCAN", "program": "our DFT code", "energy_above_hull_meV_per_atom": 0, "magnetic_order_without_4f_moments": "none"}, "notes_on_the_results": {"notes": ["The plasma frequency is 2.62 eV in the ab plane and 3.48 along c, with a root mean square of 2.94. On their own k-mesh, these sums have 0.28 states per eV and atom at the Fermi level.", "The resistivity times λ is 41.0 × 10⁻¹⁶ Ω m² in the ab plane and 20.2 along c, with a harmonic mean of 30.6."]}, "run_times": {"this_property": ["Our DFT code, r²SCAN single point with band energies (10 atoms, 192 k-points, bands at 48 k-points): 23 s on 4 vCPUs (AMD EPYC).", "Our DFT code, r²SCAN single point with band energies, 2 runs (10 atoms, 192 k-points): 9 s (bands at 110 k-points) and 15 s (bands at 320 k-points) on 16 vCPUs (AMD EPYC).", "BoltzTraP2, band interpolation and Boltzmann transport, 2 runs (10 atoms): 3 s (6 bands, 48 irreducible k-points) and 4 s (7 bands, 110 irreducible k-points) on 4 vCPUs (AMD EPYC).", "Together these used 8.4 vCPU-minutes."]}}